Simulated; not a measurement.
{"formula": "TlGeBr2Cl", "space_group": "Cm", "property": "orbital make-up of the electronic states", "method": {"name": "r²SCAN+rVV10, with Löwdin's projections of the states", "program": "our DFT code", "known_error": "In our tests on 61 crystals, our DFT code and VASP agreed within 0.05 eV on a centre and 1 point on a share nine times in ten, but another choice of orbitals often changes a share by 10 to 60% of itself, and typically moves a centre by 0.1 eV, or by 0.3 for an early metal's d and 0.7 for a metal's p."}, "notes": ["Our DFT code projects the states on free atoms' orbitals, made orthogonal by Löwdin's method, and our own script averages over energy, so counts and shares are approximate.", "A shell's centre is the mean energy of the middle 80% of its filled states, over all its element's atoms, and its marks are the means around their 10% and 90% points. Its count includes its share of the bonds, so a formally empty shell has one too.", "Energies are from the valence-band top, and states are counted down to −17 eV. A shell may have gaps between its marks, so its centre is a mean and needn't be a level. Weight in a distant band can pull a mark far out, and the centre too.", "The shares of the highest filled and the lowest empty state are means over any states that are degenerate with them. Those within 0.3 eV can differ, since a flatter band nearby can outweigh that state.", "The rest of the states lies in shells that aren't named, such as most elements' outer s, or in no orbital, as between the atoms.", "These states are calculated without spin–orbit coupling, which would split Br 4p and Tl 6p.", "The remaining notes are on the crystal's structure and ground state.", "Without spin–orbit coupling, the gap in r²SCAN+rVV10 of a halide of Tl or Pb is typically about 10% too narrow."], "caution": "Some of these results are doubtful; see the notes after them.", "values": {"filled_shells": {"Tl 6s": {"electrons_per_atom": 2.0, "centre_eV": -5.55, "lower_mark_eV": -6.3, "upper_mark_eV": -3.0}, "Tl 6p": {"electrons_per_atom": 0.7, "centre_eV": null, "lower_mark_eV": null, "upper_mark_eV": -3.0}, "Ge 4s": {"electrons_per_atom": 1.9, "centre_eV": -7.2, "lower_mark_eV": -11.9, "upper_mark_eV": -1.5}, "Ge 4p": {"electrons_per_atom": 1.7, "centre_eV": null, "lower_mark_eV": null, "upper_mark_eV": -2.1}, "Br 4p": {"electrons_per_atom": 5.3, "centre_eV": -3.54, "lower_mark_eV": -5.8, "upper_mark_eV": -2.4}, "Cl 3p": {"electrons_per_atom": 5.4, "centre_eV": -4.12, "lower_mark_eV": -6.5, "upper_mark_eV": -2.8}}, "shares_within_0.3_eV_of_the_valence_band_top_percent": {"Br 4p": 39, "Ge 4s": 35, "Cl 3p": 12, "Ge 4p": 12, "the rest": 2}, "shares_within_0.3_eV_of_the_conduction_band_bottom_percent": {"Ge 4p": 73, "Br 4p": 6, "Tl 6p": 4, "Cl 3p": 2, "Ge 4s": 1, "the rest": 14}, "shares_of_the_highest_filled_state_percent": {"Br 4p": 43, "Ge 4s": 38, "Cl 3p": 13, "Ge 4p": 5, "the rest": 1}, "shares_of_the_lowest_empty_state_percent": {"Ge 4p": 76, "Tl 6p": 5, "Br 4p": 2, "Cl 3p": 1, "the rest": 16}}, "structure": {"cell": {"a": 8.033, "b": 7.645, "c": 5.286, "beta": 95.76}, "sites": [["Tl", "2a", 0, 0, 0], ["Ge", "2a", 0.4409, 0, 0.5374], ["Br", "4b", 0.1598, 0.253, 0.571], ["Cl", "2a", 0.4026, 0, 0.0921]], "relaxed_in": "r²SCAN+rVV10", "starting_structure": "a calculated one, made by putting other elements into a structure from the Materials Project or the Crystallography Open Database and relaxing it with the learned potential PET-OMat"}, "ground_state": {"method": "r²SCAN+rVV10", "program": "our DFT code", "energy_above_hull_meV_per_atom": 46, "magnetic_order": "none"}, "notes_on_the_results": {"notes": ["Part of Tl 6p lies far down, among the s bands, which pull its lower mark down to −16.3 eV, and can pull its centre too, which comes out at −5.66 eV, so neither is given as a value.", "Part of Ge 4p lies far down, among the s bands, which pull its lower mark down to −16.1 eV, and can pull its centre too, which comes out at −6.07 eV, so neither is given as a value.", "At the valence-band top the band is so light that few k-points lie near it, so the shares within 0.3 eV of it may be off by 10 points.", "The remaining notes are on the crystal's structure and ground state.", "The crystal's relaxation moved far from the starting structure."]}, "run_times": {"this_property": ["Our DFT code, r²SCAN+rVV10 single point with density of states (5 atoms, 5×5×5 k-mesh, 1,100-point k-mesh for the density of states): 28 s on 16 vCPUs (Intel Xeon)."]}}